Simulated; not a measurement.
{"formula": "BaGaH5", "space_group": "P2_1", "property": "infrared spectrum", "method": {"name": "r²SCAN, from the harmonic vibrations at Γ and the Born charges", "program": "dft", "known_error": "In our tests of r²SCAN on 200 measured infrared and Raman lines of 41 crystals, half of the frequencies were within 1.6% and nine in ten within 7%, soft ones worst, but no intensity was compared with a measurement."}, "notes": ["By symmetry, the optical modes are 20A + 19B, seen in both Raman and infrared spectra.", "Only a few kinds of bond are examined in naming a mode's motion, so it may also stretch others.", "The lines are at their harmonic, transverse frequencies. Stability away from Γ wasn't calculated. Intensities are areas, averaged over directions and for a mole of the formula as it's written. A relative one has the largest as 100. Brackets give the direction of the field that is absorbed. Only the main shares of the kinetic energy are given.", "The remaining notes are on the crystal's structure and ground state.", "The gap in r²SCAN is typically 20 to 30% too narrow, by our tests."], "caution": "Some of these results are doubtful; see the notes after them.", "values": {"infrared_active_lines": 39, "strongest_line_cm-1": 622, "its_intensity_km_per_mol": 1739, "total_intensity_km_per_mol": 10275, "highest_polar_longitudinal_frequency_cm-1": 2013, "lines": [{"frequency_cm-1": 13, "symmetry": "A (∥ b)", "relative_intensity": 0, "raman_active": true, "kinetic_energy": "Ga 44%, Ba 38%, H 18%"}, {"frequency_cm-1": 58, "symmetry": "B (⊥ b)", "relative_intensity": 0, "raman_active": true, "kinetic_energy": "Ga 51%, Ba 47%"}, {"frequency_cm-1": 90, "symmetry": "A (∥ b)", "relative_intensity": 0, "raman_active": true, "kinetic_energy": "Ba 76%, Ga 22%"}, {"frequency_cm-1": 97, "symmetry": "B (⊥ b)", "relative_intensity": 1, "raman_active": true, "kinetic_energy": "Ga 59%, Ba 33%", "motion": "shifts GaH₄ groups"}, {"frequency_cm-1": 97, "symmetry": "A (∥ b)", "relative_intensity": 0, "raman_active": true, "kinetic_energy": "Ga 68%, Ba 29%", "motion": "shifts GaH₄ groups"}, {"frequency_cm-1": 101, "symmetry": "B (⊥ b)", "relative_intensity": 0, "raman_active": true, "kinetic_energy": "Ga 50%, Ba 47%"}, {"frequency_cm-1": 109, "symmetry": "A (∥ b)", "relative_intensity": 0, "raman_active": true, "kinetic_energy": "Ba 62%, Ga 28%"}, {"frequency_cm-1": 114, "symmetry": "B (⊥ b)", "relative_intensity": 2, "raman_active": true, "kinetic_energy": "Ga 56%, Ba 40%", "motion": "shifts GaH₄ groups"}, {"frequency_cm-1": 116, "symmetry": "A (∥ b)", "relative_intensity": 0, "raman_active": true, "kinetic_energy": "Ga 68%, Ba 29%", "motion": "shifts GaH₄ groups"}, {"frequency_cm-1": 157, "symmetry": "B (⊥ b)", "relative_intensity": 4, "raman_active": true, "kinetic_energy": "H 96%", "motion": "turns GaH₄ groups"}, {"frequency_cm-1": 199, "symmetry": "A (∥ b)", "relative_intensity": 0, "raman_active": true, "kinetic_energy": "H 77%, Ga 23%", "motion": "turns GaH₄ groups"}, {"frequency_cm-1": 362, "symmetry": "A (∥ b)", "relative_intensity": 0, "raman_active": true, "kinetic_energy": "H 99%", "motion": "turns GaH₄ groups"}, {"frequency_cm-1": 374, "symmetry": "B (⊥ b)", "relative_intensity": 0, "raman_active": true, "kinetic_energy": "H 99%", "motion": "turns GaH₄ groups"}, {"frequency_cm-1": 428, "symmetry": "A (∥ b)", "relative_intensity": 0, "raman_active": true, "kinetic_energy": "H 100%", "motion": "turns GaH₄ groups"}, {"frequency_cm-1": 510, "symmetry": "B (⊥ b)", "relative_intensity": 2, "raman_active": true, "kinetic_energy": "H 100%", "motion": "turns GaH₄ groups"}, {"frequency_cm-1": 574, "symmetry": "B (⊥ b)", "relative_intensity": 96, "raman_active": true, "kinetic_energy": "H 99%"}, {"frequency_cm-1": 591, "symmetry": "A (∥ b)", "relative_intensity": 83, "raman_active": true, "kinetic_energy": "H 99%"}, {"frequency_cm-1": 622, "symmetry": "B (⊥ b)", "relative_intensity": 100, "raman_active": true, "kinetic_energy": "H 96%", "motion": "bends GaH₄ groups"}, {"frequency_cm-1": 652, "symmetry": "B (⊥ b)", "relative_intensity": 27, "raman_active": true, "kinetic_energy": "H 96%", "motion": "bends GaH₄ groups"}, {"frequency_cm-1": 678, "symmetry": "B (⊥ b)", "relative_intensity": 2, "raman_active": true, "kinetic_energy": "H 100%"}, {"frequency_cm-1": 688, "symmetry": "A (∥ b)", "relative_intensity": 0, "raman_active": true, "kinetic_energy": "H 100%"}, {"frequency_cm-1": 693, "symmetry": "A (∥ b)", "relative_intensity": 3, "raman_active": true, "kinetic_energy": "H 100%"}, {"frequency_cm-1": 722, "symmetry": "A (∥ b)", "relative_intensity": 22, "raman_active": true, "kinetic_energy": "H 98%", "motion": "bends GaH₄ groups"}, {"frequency_cm-1": 730, "symmetry": "A (∥ b)", "relative_intensity": 0, "raman_active": true, "kinetic_energy": "H 98%", "motion": "bends GaH₄ groups"}, {"frequency_cm-1": 737, "symmetry": "B (⊥ b)", "relative_intensity": 1, "raman_active": true, "kinetic_energy": "H 99%", "motion": "bends GaH₄ groups"}, {"frequency_cm-1": 741, "symmetry": "A (∥ b)", "relative_intensity": 3, "raman_active": true, "kinetic_energy": "H 98%", "motion": "bends GaH₄ groups"}, {"frequency_cm-1": 809, "symmetry": "B (⊥ b)", "relative_intensity": 8, "raman_active": true, "kinetic_energy": "H 99%", "motion": "bends GaH₄ groups"}, {"frequency_cm-1": 825, "symmetry": "A (∥ b)", "relative_intensity": 28, "raman_active": true, "kinetic_energy": "H 99%", "motion": "bends GaH₄ groups"}, {"frequency_cm-1": 854, "symmetry": "A (∥ b)", "relative_intensity": 0, "raman_active": true, "kinetic_energy": "H 99%", "motion": "bends GaH₄ groups"}, {"frequency_cm-1": 855, "symmetry": "B (⊥ b)", "relative_intensity": 6, "raman_active": true, "kinetic_energy": "H 99%"}, {"frequency_cm-1": 866, "symmetry": "B (⊥ b)", "relative_intensity": 8, "raman_active": true, "kinetic_energy": "H 100%", "motion": "bends GaH₄ groups"}, {"frequency_cm-1": 1786, "symmetry": "A (∥ b)", "relative_intensity": 44, "raman_active": true, "kinetic_energy": "H 99%", "motion": "stretches Ga–H antisymmetrically"}, {"frequency_cm-1": 1786, "symmetry": "B (⊥ b)", "relative_intensity": 1, "raman_active": true, "kinetic_energy": "H 99%", "motion": "stretches Ga–H antisymmetrically"}, {"frequency_cm-1": 1809, "symmetry": "B (⊥ b)", "relative_intensity": 65, "raman_active": true, "kinetic_energy": "H 99%", "motion": "stretches Ga–H antisymmetrically"}, {"frequency_cm-1": 1812, "symmetry": "A (∥ b)", "relative_intensity": 0, "raman_active": true, "kinetic_energy": "H 99%", "motion": "stretches Ga–H antisymmetrically"}, {"frequency_cm-1": 1859, "symmetry": "B (⊥ b)", "relative_intensity": 31, "raman_active": true, "kinetic_energy": "H 99%", "motion": "stretches Ga–H"}, {"frequency_cm-1": 1871, "symmetry": "A (∥ b)", "relative_intensity": 2, "raman_active": true, "kinetic_energy": "H 99%", "motion": "stretches Ga–H"}, {"frequency_cm-1": 1951, "symmetry": "A (∥ b)", "relative_intensity": 4, "raman_active": true, "kinetic_energy": "H 99%", "motion": "stretches Ga–H"}, {"frequency_cm-1": 1978, "symmetry": "B (⊥ b)", "relative_intensity": 45, "raman_active": true, "kinetic_energy": "H 99%", "motion": "stretches Ga–H"}]}, "structure": {"cell": {"a": 4.991, "b": 4.564, "c": 8.623, "beta": 90.03}, "sites": [["Ba", "2a", 0.2491, 0, 0.3375], ["Ga", "2a", 0.2514, 0.0892, 0.8586], ["H", "2a", -0.0037, 0.9839, 0.7627], ["H", "2a", 0.2477, 0.9724, 0.0283], ["H", "2a", 0.2507, 0.4965, 0.5162], ["H", "2a", 0.2513, 0.4359, 0.8415], ["H", "2a", 0.4894, 0.4842, 0.2333]], "relaxed_in": "r²SCAN", "starting_structure": "a calculated one from the Materials Project"}, "ground_state": {"method": "r²SCAN", "program": "dft", "energy_above_hull_meV_per_atom": 0, "magnetic_order": "none"}, "notes_on_the_results": {"notes": ["The second strongest line, at 574 cm⁻¹, is 96% as strong as the strongest, so a small error could make them change places.", "The Born charges, as means over directions and each element's atoms, are 2.38 for Ba, 1.54 for Ga and −0.78 for H. A line's dipole needn't follow from the mean Born charges, since their principal values run from −1.15 to −0.43 for H.", "The lowest vibration at Γ, at 13 cm⁻¹, is too near zero to tell whether the crystal would distort.", "The remaining notes are on the crystal's structure and ground state.", "The crystal's structure is within 0.1 Å of space group Pmn2_1."]}, "run_times": {"this_property": ["r²SCAN DFPT Γ-point phonons, permittivity and Born charges with their ground state (14 atoms, 48 k-points, further k-points of its own for the field's response): 29 s on 16 vCPUs (AMD EPYC)."]}}